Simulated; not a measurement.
{"formula": "HoMo3B7", "space_group": "Pnma", "property": "electric field gradients and quadrupole couplings", "method": {"name": "r²SCAN", "program": "our DFT code", "known_error": "In our tests on 74 crystals, 83 quadrupole couplings of various elements lay typically 10% from the measured ones, and within 25% four times in five, though small ones can be far off."}, "notes": ["The gradients are for atoms at rest. Vzz is the tensor's principal value of largest size. A coupling is the size of eQVzz/h, for the isotope's tabulated quadrupole moment Q (Stone, IAEA, INDC(NDS)-0833, 2021). A site's number counts its element's sites in the structure's order.", "In our tests on five metals of lanthanides with 4f in the core, each relaxed in both codes, our DFT code's and VASP's gradients at atoms other than the lanthanide and Pt differed by up to a quarter, and small ones and their asymmetries by more.", "Any hyperfine field from the 4f moments of Ho is left out.", "The remaining notes are on the crystal's structure and ground state.", "Ho is calculated as trivalent, with its 4f electrons held in the core, so their moment and levels are left out. Its PAW file is pslibrary's, regenerated with an added f projector that was set by agreement with VASP."], "caution": "Some of these results are doubtful; see the notes after them.", "values": {"sites": {"Ho": {"Vzz_1e21_V_per_m2": null}, "Mo1": {"Vzz_1e21_V_per_m2": -2.54, "asymmetry": 0.79, "isotope": "95Mo", "quadrupole_coupling_size_MHz": 1.35, "highest_NQR_line_MHz": 0.37}, "Mo2": {"Vzz_1e21_V_per_m2": 2.94, "asymmetry": 0.58, "isotope": "95Mo", "quadrupole_coupling_size_MHz": 1.56, "highest_NQR_line_MHz": 0.443}, "Mo3": {"Vzz_1e21_V_per_m2": 3.42, "asymmetry": 0.95, "isotope": "95Mo", "quadrupole_coupling_size_MHz": 1.82, "highest_NQR_line_MHz": 0.485}, "B1": {"Vzz_1e21_V_per_m2": 0.23, "asymmetry": 0.04, "Vzz_axis": "at 59° to its shortest bond (to B)", "isotope": "11B", "quadrupole_coupling_size_MHz": 0.229, "highest_NQR_line_MHz": 0.115}, "B2": {"Vzz_1e21_V_per_m2": 0.65, "asymmetry": 0.84, "Vzz_axis": "at 67° to its shortest bond (to B)", "isotope": "11B", "quadrupole_coupling_size_MHz": 0.637, "highest_NQR_line_MHz": 0.354}, "B3": {"Vzz_1e21_V_per_m2": -0.53, "asymmetry": 0.31, "Vzz_axis": "at 26° to its shortest bond (to B)", "isotope": "11B", "quadrupole_coupling_size_MHz": 0.521, "highest_NQR_line_MHz": 0.265}, "B4": {"Vzz_1e21_V_per_m2": -0.33, "asymmetry": 0.12, "Vzz_axis": "at 31° to its shortest bond (to B)", "isotope": "11B", "quadrupole_coupling_size_MHz": 0.324, "highest_NQR_line_MHz": 0.162}, "B5": {"Vzz_1e21_V_per_m2": 0.51, "asymmetry": 0.11, "Vzz_axis": "at 67° to its shortest bond (to B)", "isotope": "11B", "quadrupole_coupling_size_MHz": 0.5, "highest_NQR_line_MHz": 0.251}, "B6": {"Vzz_1e21_V_per_m2": -0.46, "asymmetry": 0.01, "Vzz_axis": "at 36° to its shortest bond (to B)", "isotope": "11B", "quadrupole_coupling_size_MHz": 0.452, "highest_NQR_line_MHz": 0.226}, "B7": {"Vzz_1e21_V_per_m2": -0.51, "asymmetry": 0.51, "Vzz_axis": "along a", "isotope": "11B", "quadrupole_coupling_size_MHz": 0.5, "highest_NQR_line_MHz": 0.261}}}, "structure": {"cell": {"a": 11, "b": 3.092, "c": 12.825}, "sites": [["Ho", "4c", 0.0513, 0.25, 0.1918], ["Mo", "4c", 0.118, 0.25, 0.4732], ["Mo", "4c", 0.1598, 0.25, 0.9359], ["Mo", "4c", 0.1842, 0.25, 0.7018], ["B", "4c", 0.251, 0.25, 0.3265], ["B", "4c", 0.2694, 0.25, 0.0817], ["B", "4c", 0.3141, 0.25, 0.567], ["B", "4c", 0.334, 0.25, 0.8328], ["B", "4c", 0.4322, 0.25, 0.1157], ["B", "4c", 0.4625, 0.25, 0.5183], ["B", "4c", 0.4893, 0.25, 0.8626]], "relaxed_in": "r²SCAN", "starting_structure": "a measured one from the Crystallography Open Database"}, "ground_state": {"method": "r²SCAN", "program": "our DFT code", "energy_above_hull_meV_per_atom": 0, "magnetic_order_without_4f_moments": "none"}, "notes_on_the_results": {"notes": ["In 10²¹ V/m², Vzz comes out as +4.37 (asymmetry 0.36) at Ho. That isn't given as a value, since the 4f electrons are frozen as a round shell, which leaves out their own gradient.", "By Löwdin's projections, B2's p orbital along the axis of Vzz holds 0.80 electrons, and the two across it 0.87 each on average; B3's p orbital along the axis of Vzz holds 0.89 electrons, and the two across it 0.83 each on average; B5's p orbital along the axis of Vzz holds 0.82 electrons, and the two across it 0.87 each on average. These counts move charge from anions to cations, so they compare only between sites with like neighbours, and to about 0.03 electron. In our tests an imbalance of under 0.2 electron followed the gradient poorly.", "At Mo1, Mo2 and Mo3, a coarser mesh of k-points may change the gradient by up to a quarter, or by 0.04 × 10²¹ V/m² where it is small.", "Where the asymmetry is near 1, Vzz's sign and axis say little."]}, "run_times": {"this_property": ["Our DFT code, r²SCAN single point with electric field gradients, 2 runs (44 atoms): 24 s (120 k-points) and 32 s (234 k-points) on 16 vCPUs (AMD EPYC).", "Our DFT code, r²SCAN single point (44 atoms, 216 k-points): 48 s on 16 vCPUs (AMD EPYC).", "Together these used 28 vCPU-minutes."]}}